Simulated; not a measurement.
{"formula": "YScPd6", "space_group": "P4/mmm", "property": "Bader charges", "method": {"name": "r²SCAN, with Bader's analysis of the density", "program": "our DFT code", "known_error": "In our tests on over 100 crystals, our DFT code's and VASP's mean charges of an element differed by 0.01 e in the median, and by about 0.3 e at most, in perchlorates, where our DFT code's match a calculation with all the electrons."}, "notes": ["Sites are numbered by element in the order of the structure's list, and are given only where an element's atoms differ by 0.05 e or more.", "A Bader charge is not an oxidation state: in a salt it's usually smaller, and in an alloy it also counts how the atoms share the space.", "Our own script averages the atoms' charges, and gives any maximum of the density on a bond between two like atoms of a non-metal or metalloid to those atoms.", "Electrons between the atoms, as in an electride, count as an atom's unless the density has a maximum there."], "values": {"mean_charges_e": {"Y": 1.73, "Sc": 1.67, "Pd": -0.57}, "charges_of_unlike_sites_e": {"Pd1": -0.61, "Pd2": -0.51, "Pd3": -0.57}, "mean_basin_volumes_Å3": {"Y": 13.1, "Sc": 10.0, "Pd": 18.1}}, "structure": {"cell": {"a": 4.043, "c": 8.043}, "sites": [["Y", "1a", 0, 0, 0], ["Sc", "1b", 0, 0, 0.5], ["Pd", "1c", 0.5, 0.5, 0], ["Pd", "1d", 0.5, 0.5, 0.5], ["Pd", "4i", 0, 0.5, 0.2596]], "relaxed_in": "r²SCAN", "starting_structure": "a calculated one from the Alexandria database"}, "ground_state": {"method": "r²SCAN", "program": "our DFT code", "energy_above_hull_meV_per_atom": 4, "magnetic_order": "none"}, "run_times": {"this_property": ["Our DFT code, r²SCAN single point with Bader charges (8 atoms, 648 k-points): 19 s on 4 vCPUs (AMD EPYC)."]}}